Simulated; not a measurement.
{"pair": "Hg–Hg", "atomic_numbers": [80, 80], "series": ["Short-range repulsion between Hg and another atom", "Short-range repulsion between two atoms of one element"], "about": "The energy of two neutral atoms as they're pushed together, over that of the separate atoms in the same method. It sets how an ion scatters and slows in plasma etching, sputtering and implantation. Each value is that of the lowest electronic state found with the nuclei at rest. A real collision can be too fast to stay in that state, and can eject electrons, and in a solid the neighbours change the last few eV.", "method": "All-electron calculations in PySCF, spin-unrestricted, with scalar relativity (spin-free X2C), Gaussian nuclei, density fitting and no spin–orbit coupling. The basis is Dyall's uncontracted all-electron triple-zeta one, to which we added even-tempered diffuse functions, and d and f functions in its gaps. It has no counterpoise correction. Of the functionals, r²SCAN is the main one, and only ωB97M-V has a term for dispersion.", "search": "At each distance r²SCAN searched the spins and the numbers of filled σ, π, δ and φ orbitals, in the like double-zeta basis, with real orbitals and the symmetry C2v. It moved one electron at a time, tried the neighbouring distances' configurations and orbitals, and tried opposite spins on the two atoms. The other methods ranked up to twelve of its configurations within 2 eV of its lowest, in that basis. Its own lowest few and each of theirs were then run in the triple-zeta basis, where each method gives its lowest. They all start from r²SCAN's orbitals, so they can miss a state that it puts higher or lacks, as where Hartree–Fock would part the two spins further, or slide into another of the same symmetry. No solution's stability was tested, so one may be a saddle point, and too high. For each free atom, up to eight within 2 eV were run in every method. A d-block atom was also run from every high-spin filling of its s and d orbitals, and of their hybrids. Under about 100 eV, Hartree–Fock then made a like search of its own for the pair, and gives the lower of its two results. MP2 and CCSD(T) weren't run on that search's states.", "correlated_methods": "CCSD(T) is unrestricted MP2 in the triple-zeta basis, plus the difference between CCSD(T) and MP2 in the double-zeta one, without its highest empty orbitals. For the pair it's the lowest over the configurations that are lowest in r²SCAN, ωB97M-V or MP2. A run with an amplitude over 0.6 has broken down, and isn't counted, for the pair or for an atom. CCSD(T) also needs the same Hartree–Fock determinant in both bases. So under 100 eV it isn't given where a jump in the difference between their MP2 correlation energies suggests otherwise, as at about 0.2% of points. MP2 and CCSD(T) correlate the outer 24 of the 160 electrons, and are given only at distances where a gap still lies between those and the rest. In MP2 tests of four heavy pairs that freeze shallow shells, that raised the repulsion by up to 4% at 20 to 110 eV, and by up to 16% at a few eV.", "formulas": "ZBL, Kr–C and Molière aren't calculations of this pair. They're the general screened Coulomb formulas that simulators of sputtering and implantation use, with the last two on Firsov's screening length, as in SDTrimSP's manual (Mutzke et al., report IPP 2019-02).", "numerical_checks": "A sample of 89 pairs was searched again, about twice as widely. Atoms with open d shells are the hardest to search, and there is one such atom in 39 of those pairs, and two in 14. Of the sample's 1845 distances, the second search was over 0.05 eV lower at 5 (at worst by 0.08 eV, for Mg–La at 2.2 Å, or 4% of its energy of 2.11 eV), and the first at 4 (at worst by 0.12 eV, for Br–Zr at 2 Å, or 7.1% of its energy of -1.67 eV). At 24 test geometries of 12 pairs, a much finer grid, exact integrals on the same density, and dropping fewer nearly dependent functions each moved r²SCAN's repulsion by at most 0.004 eV, and at most 0.7%.", "lab_check": "This sort of pair hasn't been checked against measurements, which we have only for pairs of noble gases. Pairs of noble gases missed our check against 26 curves of 14 pairs, which were fitted to the scattering of fast beams between 1954 and 1974, and mostly come from one review (Leonas, Sov. Phys. Usp. 15, 266 (1973)). At the middles of those curves, from 0.4 to 78 eV, r²SCAN's closest approach is off by a mean 5.4% (the mark was 5%, the signed mean is +3.7% and the worst 13%), CCSD(T)'s by 5.4% and the ZBL formula's by 9.7%. In its changes between pairs, of a mean 0.61 Å, r²SCAN is off by 21% (the mark was a third), with the right sign in 219 of the 222 over 0.1 Å.", "free_atoms_in_r²SCAN": {"Hg": {"spin": 0, "highest_filled_level_eV": -7.01}}, "energies_eV": [{"distance_Å": 0.45, "r²SCAN": 8309.9, "LDA": 8288.7, "PBE0": 8303.7, "ωB97M-V": 8308.1, "Hartree–Fock": 8317.8, "MP2": 8312.9, "CCSD(T)": 8314.2, "ZBL": 9614.1, "Kr–C": 7775.3, "Molière": 10029.1}, {"distance_Å": 0.5, "r²SCAN": 5785.2, "LDA": 5768.5, "PBE0": 5780.1, "ωB97M-V": 5783.3, "Hartree–Fock": 5788.0, "ZBL": 6872.7, "Kr–C": 5462.1, "Molière": 7236.2}, {"distance_Å": 0.6, "r²SCAN": 3047.4, "LDA": 3035.3, "PBE0": 3044.1, "ωB97M-V": 3046.5, "Hartree–Fock": 3049.9, "ZBL": 3703.2, "Kr–C": 2844.0, "Molière": 3885.2}, {"distance_Å": 0.7, "r²SCAN": 1726.7, "LDA": 1717.3, "PBE0": 1724.4, "ωB97M-V": 1726.2, "Hartree–Fock": 1729.8, "ZBL": 2104.4, "Kr–C": 1560.5, "Molière": 2148.2}, {"distance_Å": 0.8, "r²SCAN": 1021.1, "LDA": 1013.9, "PBE0": 1019.7, "ωB97M-V": 1021.1, "Hartree–Fock": 1024.5, "ZBL": 1245.0, "Kr–C": 887.8, "Molière": 1212.9}, {"distance_Å": 0.9, "r²SCAN": 626.0, "LDA": 620.5, "PBE0": 625.2, "ωB97M-V": 626.2, "Hartree–Fock": 629.3, "MP2": 628.5, "CCSD(T)": 629.1, "ZBL": 761.0, "Kr–C": 518.2, "Molière": 695.7}, {"distance_Å": 1.0, "r²SCAN": 396.7, "LDA": 392.3, "PBE0": 396.2, "ωB97M-V": 397.0, "Hartree–Fock": 399.9, "MP2": 398.8, "CCSD(T)": 399.5, "ZBL": 478.4, "Kr–C": 308.0, "Molière": 404.1}, {"distance_Å": 1.1, "r²SCAN": 257.4, "LDA": 254.0, "PBE0": 257.3, "ωB97M-V": 258.0, "Hartree–Fock": 260.8, "MP2": 259.0, "CCSD(T)": 259.9, "ZBL": 308.3, "Kr–C": 185.6, "Molière": 237.1}, {"distance_Å": 1.2, "r²SCAN": 168.4, "LDA": 165.6, "PBE0": 168.6, "ωB97M-V": 169.2, "Hartree–Fock": 171.8, "MP2": 169.6, "CCSD(T)": 170.6, "ZBL": 203.1, "Kr–C": 113.0, "Molière": 140.2}, {"distance_Å": 1.3, "r²SCAN": 111.9, "LDA": 109.6, "PBE0": 112.1, "ωB97M-V": 112.7, "Hartree–Fock": 115.1, "MP2": 112.5, "CCSD(T)": 113.7, "ZBL": 136.6, "Kr–C": 69.4, "Molière": 83.53}, {"distance_Å": 1.4, "r²SCAN": 75.19, "LDA": 73.29, "PBE0": 75.44, "ωB97M-V": 75.93, "Hartree–Fock": 77.81, "MP2": 75.53, "CCSD(T)": 76.51, "ZBL": 93.47, "Kr–C": 42.9, "Molière": 50.06}, {"distance_Å": 1.5, "r²SCAN": 50.1, "LDA": 48.64, "PBE0": 50.37, "ωB97M-V": 50.77, "Hartree–Fock": 52.11, "MP2": 50.31, "CCSD(T)": 51.13, "ZBL": 65.02, "Kr–C": 26.66, "Molière": 30.15}, {"distance_Å": 1.6, "r²SCAN": 33.34, "LDA": 31.89, "PBE0": 33.55, "ωB97M-V": 33.87, "Hartree–Fock": 35.08, "MP2": 33.18, "CCSD(T)": 33.96, "ZBL": 45.87, "Kr–C": 16.65, "Molière": 18.24}, {"distance_Å": 1.8, "r²SCAN": 14.39, "LDA": 13.38, "PBE0": 14.64, "ωB97M-V": 14.87, "Hartree–Fock": 16.06, "MP2": 14.22, "CCSD(T)": 14.84, "ZBL": 23.66, "Kr–C": 6.571, "Molière": 6.753}, {"distance_Å": 2.0, "r²SCAN": 6.11, "LDA": 5.381, "PBE0": 6.364, "ωB97M-V": 6.521, "Hartree–Fock": 7.471, "MP2": 5.986, "CCSD(T)": 6.469, "ZBL": 12.66, "Kr–C": 2.626, "Molière": 2.531}, {"distance_Å": 2.2, "r²SCAN": 2.52, "LDA": 1.978, "PBE0": 2.746, "ωB97M-V": 2.852, "Hartree–Fock": 3.623, "MP2": 2.447, "CCSD(T)": 2.82, "ZBL": 6.959, "Kr–C": 1.06, "Molière": 0.958}, {"distance_Å": 2.4, "r²SCAN": 0.979, "LDA": 0.57, "PBE0": 1.169, "ωB97M-V": 1.236, "Hartree–Fock": 1.86, "MP2": 0.944, "CCSD(T)": 1.231, "ZBL": 3.901, "Kr–C": 0.432, "Molière": 0.366}, {"distance_Å": 2.6, "r²SCAN": 0.327, "LDA": 0.017, "PBE0": 0.48, "ωB97M-V": 0.517, "Hartree–Fock": 1.02, "MP2": 0.31, "CCSD(T)": 0.533, "ZBL": 2.218, "Kr–C": 0.177, "Molière": 0.141}, {"distance_Å": 2.8, "r²SCAN": 0.058, "LDA": -0.176, "PBE0": 0.18, "ωB97M-V": 0.194, "Hartree–Fock": 0.595, "MP2": 0.044, "CCSD(T)": 0.219, "ZBL": 1.275, "Kr–C": 0.073, "Molière": 0.054}, {"distance_Å": 3.0, "r²SCAN": -0.046, "LDA": -0.222, "PBE0": 0.049, "ωB97M-V": 0.048, "Hartree–Fock": 0.364, "MP2": -0.064, "CCSD(T)": 0.074, "ZBL": 0.739, "Kr–C": 0.03, "Molière": 0.021}], "closest_approach": {"about": "The turning point of a head-on collision with that energy in the centre-of-mass frame, by interpolating each method's energies.", "values": [{"energy_eV": 1, "distance_Å": {"r²SCAN": 2.396, "LDA": 2.317, "PBE0": 2.436, "ωB97M-V": 2.45, "Hartree–Fock": 2.607, "MP2": 2.388, "CCSD(T)": 2.45, "ZBL": 2.889, "Kr–C": 2.213, "Molière": 2.191}, "formulas'_errors_in_%_of_r²SCAN's_distance": {"ZBL": 20.6, "Kr–C": -7.6, "Molière": -8.5}, "of_the_methods_but_Hartree–Fock": {"spread_in_%_of_r²SCAN's_distance": 5.5, "against_ZBL": "all stop the atoms closer together"}}, {"energy_eV": 3, "distance_Å": {"r²SCAN": 2.161, "LDA": 2.12, "PBE0": 2.179, "ωB97M-V": 2.188, "Hartree–Fock": 2.255, "MP2": 2.155, "CCSD(T)": 2.185, "ZBL": 2.493, "Kr–C": 1.971, "Molière": 1.965}, "formulas'_errors_in_%_of_r²SCAN's_distance": {"ZBL": 15.3, "Kr–C": -8.8, "Molière": -9.1}, "of_the_methods_but_Hartree–Fock": {"spread_in_%_of_r²SCAN's_distance": 3.2, "against_ZBL": "all stop the atoms closer together"}}, {"energy_eV": 10, "distance_Å": {"r²SCAN": 1.886, "LDA": 1.865, "PBE0": 1.892, "ωB97M-V": 1.896, "Hartree–Fock": 1.923, "MP2": 1.882, "CCSD(T)": 1.895, "ZBL": 2.078, "Kr–C": 1.709, "Molière": 1.721}, "formulas'_errors_in_%_of_r²SCAN's_distance": {"ZBL": 10.2, "Kr–C": -9.4, "Molière": -8.7}, "of_the_methods_but_Hartree–Fock": {"spread_in_%_of_r²SCAN's_distance": 1.6, "against_ZBL": "all stop the atoms closer together"}}, {"energy_eV": 30, "distance_Å": {"r²SCAN": 1.625, "LDA": 1.614, "PBE0": 1.627, "ωB97M-V": 1.629, "Hartree–Fock": 1.64, "MP2": 1.624, "CCSD(T)": 1.63, "ZBL": 1.727, "Kr–C": 1.475, "Molière": 1.501}, "formulas'_errors_in_%_of_r²SCAN's_distance": {"ZBL": 6.2, "Kr–C": -9.2, "Molière": -7.7}, "of_the_methods_but_Hartree–Fock": {"spread_in_%_of_r²SCAN's_distance": 1.0, "against_ZBL": "all stop the atoms closer together"}}, {"energy_eV": 100, "distance_Å": {"r²SCAN": 1.328, "LDA": 1.323, "PBE0": 1.329, "ωB97M-V": 1.33, "Hartree–Fock": 1.336, "MP2": 1.329, "CCSD(T)": 1.332, "ZBL": 1.382, "Kr–C": 1.225, "Molière": 1.265}, "formulas'_errors_in_%_of_r²SCAN's_distance": {"ZBL": 4.0, "Kr–C": -7.8, "Molière": -4.7}, "of_the_methods_but_Hartree–Fock": {"spread_in_%_of_r²SCAN's_distance": 0.7, "against_ZBL": "all stop the atoms closer together"}}, {"energy_eV": 300, "distance_Å": {"r²SCAN": 1.064, "LDA": 1.061, "PBE0": 1.064, "ωB97M-V": 1.065, "Hartree–Fock": 1.067, "MP2": 1.066, "CCSD(T)": 1.066, "ZBL": 1.106, "Kr–C": 1.005, "Molière": 1.056}, "formulas'_errors_in_%_of_r²SCAN's_distance": {"ZBL": 4.0, "Kr–C": -5.5, "Molière": -0.8}, "of_the_methods_but_Hartree–Fock": {"spread_in_%_of_r²SCAN's_distance": 0.5, "against_ZBL": "all stop the atoms closer together"}}, {"energy_eV": 1000, "distance_Å": {"r²SCAN": 0.804, "LDA": 0.803, "PBE0": 0.804, "ωB97M-V": 0.804, "Hartree–Fock": 0.805, "ZBL": 0.844, "Kr–C": 0.778, "Molière": 0.834}, "formulas'_errors_in_%_of_r²SCAN's_distance": {"ZBL": 4.9, "Kr–C": -3.2, "Molière": 3.8}, "of_the_methods_but_Hartree–Fock": {"spread_in_%_of_r²SCAN's_distance": 0.2, "against_ZBL": "all stop the atoms closer together"}}, {"energy_eV": 3000, "distance_Å": {"r²SCAN": 0.603, "LDA": 0.602, "PBE0": 0.602, "ωB97M-V": 0.603, "Hartree–Fock": 0.603, "ZBL": 0.636, "Kr–C": 0.591, "Molière": 0.643}, "formulas'_errors_in_%_of_r²SCAN's_distance": {"ZBL": 5.6, "Kr–C": -1.9, "Molière": 6.7}, "of_the_methods_but_Hartree–Fock": {"spread_in_%_of_r²SCAN's_distance": 0.1, "against_ZBL": "all stop the atoms closer together"}}]}, "momentum_transfer_cross_section": {"about": "The classical scattering integral of 1 − cos θ over the impact area, at that energy in the centre-of-mass frame, by our own quadrature. A calculated curve counts only where it's positive, so the pair's attraction is left out. The nuclear stopping is the energy that the moving atom loses to one at rest, integrated over the impact area, and so is that area times half its loss in a head-on collision. It's for the elements' mean masses, and leaves out electronic stopping.", "values": [{"energy_eV": 100, "area_Å²": {"r²SCAN": 6.29, "LDA": 6.24, "PBE0": 6.29, "ωB97M-V": 6.3, "Hartree–Fock": 6.34, "MP2": 6.3, "CCSD(T)": 6.32, "ZBL": 6.83, "Kr–C": 5.25, "Molière": 5.54}, "formulas'_errors_in_%_of_r²SCAN's_area": {"ZBL": 8.6, "Kr–C": -16.5, "Molière": -11.8}, "nuclear_stopping": {"Hg on Hg": {"energy_in_the_laboratory_eV": 200, "eV_Å²": {"r²SCAN": 629.0, "ZBL": 683.0}}}}, {"energy_eV": 300, "area_Å²": {"r²SCAN": 4.14, "LDA": 4.11, "PBE0": 4.14, "ωB97M-V": 4.14, "Hartree–Fock": 4.16, "MP2": 4.15, "CCSD(T)": 4.16, "ZBL": 4.44, "Kr–C": 3.61, "Molière": 3.93}, "formulas'_errors_in_%_of_r²SCAN's_area": {"ZBL": 7.3, "Kr–C": -12.6, "Molière": -4.9}, "nuclear_stopping": {"Hg on Hg": {"energy_in_the_laboratory_eV": 600, "eV_Å²": {"r²SCAN": 1240.0, "ZBL": 1330.0}}}}, {"energy_eV": 1000, "area_Å²": {"r²SCAN": 2.42, "LDA": 2.41, "PBE0": 2.42, "ωB97M-V": 2.42, "Hartree–Fock": 2.43, "ZBL": 2.64, "Kr–C": 2.23, "Molière": 2.53}, "formulas'_errors_in_%_of_r²SCAN's_area": {"ZBL": 9.0, "Kr–C": -7.7, "Molière": 4.5}, "nuclear_stopping": {"Hg on Hg": {"energy_in_the_laboratory_eV": 2000, "eV_Å²": {"r²SCAN": 2420.0, "ZBL": 2640.0}}}}, {"energy_eV": 3000, "area_Å²": {"r²SCAN": 1.4, "LDA": 1.39, "PBE0": 1.4, "ωB97M-V": 1.4, "Hartree–Fock": 1.4, "ZBL": 1.55, "Kr–C": 1.33, "Molière": 1.56}, "formulas'_errors_in_%_of_r²SCAN's_area": {"ZBL": 10.8, "Kr–C": -4.5, "Molière": 11.9}, "nuclear_stopping": {"Hg on Hg": {"energy_in_the_laboratory_eV": 6000, "eV_Å²": {"r²SCAN": 4190.0, "ZBL": 4640.0}}}}]}, "electronic_states": {"about": "In r²SCAN. The screening is the energy as a share of the bare nuclei's repulsion. The spin is the excess of electrons with one spin over those with the other, or 2S. Where S² is well over S(S + 1), the determinant mixes several spin states, and its spin needn't be the true ground state's. Other methods' spins are given where their lowest configuration's differs. A dipole is positive if the second atom's end is. The next configuration's energy is over the lowest's, and is given only where one that was run lies within 1 eV. It has to differ in its numbers of σ, π, δ or φ electrons, or of doubly filled orbitals.", "values": [{"distance_Å": 0.45, "screening": 0.0406, "electrons": "53 σ, 64 π, 32 δ, 11 φ", "spin": 2, "S²": 2.01, "highest_filled_level_eV": -3.58, "starts_tried": 17}, {"distance_Å": 0.5, "screening": 0.0314, "electrons": "54 σ, 64 π, 32 δ, 10 φ", "spin": 0, "S²": 1.0, "highest_filled_level_eV": -4.59, "spin_in_other_methods": {"LDA": 2, "PBE0": 2, "ωB97M-V": 2, "Hartree–Fock": 2}, "next_configuration_eV": 0.8, "starts_tried": 19}, {"distance_Å": 0.6, "screening": 0.0198, "electrons": "54 σ, 65 π, 32 δ, 9 φ", "spin": 2, "S²": 2.01, "highest_filled_level_eV": -2.08, "next_configuration_eV": 0.34, "starts_tried": 19}, {"distance_Å": 0.7, "screening": 0.0131, "electrons": "54 σ, 66 π, 32 δ, 8 φ", "spin": 2, "S²": 2.01, "highest_filled_level_eV": -3.1, "next_configuration_eV": 0.93, "starts_tried": 18}, {"distance_Å": 0.8, "screening": 0.00886, "electrons": "54 σ, 66 π, 32 δ, 8 φ", "spin": 2, "S²": 2.01, "highest_filled_level_eV": -3.84, "next_configuration_eV": 0.97, "starts_tried": 9}, {"distance_Å": 0.9, "screening": 0.00611, "electrons": "54 σ, 66 π, 32 δ, 8 φ", "spin": 2, "S²": 2.01, "highest_filled_level_eV": -5.23, "starts_tried": 9}, {"distance_Å": 1.0, "screening": 0.0043, "electrons": "54 σ, 66 π, 32 δ, 8 φ", "spin": 2, "S²": 2.01, "highest_filled_level_eV": -7.23, "starts_tried": 11}, {"distance_Å": 1.1, "screening": 0.00307, "electrons": "54 σ, 66 π, 32 δ, 8 φ", "spin": 2, "S²": 2.01, "highest_filled_level_eV": -5.97, "starts_tried": 11}, {"distance_Å": 1.2, "screening": 0.00219, "electrons": "54 σ, 66 π, 32 δ, 8 φ", "spin": 2, "S²": 2.01, "highest_filled_level_eV": -6.04, "starts_tried": 13}, {"distance_Å": 1.3, "screening": 0.00158, "electrons": "54 σ, 66 π, 32 δ, 8 φ", "spin": 2, "S²": 2.01, "highest_filled_level_eV": -5.1, "starts_tried": 13}, {"distance_Å": 1.4, "screening": 0.00114, "electrons": "55 σ, 65 π, 32 δ, 8 φ", "spin": 2, "S²": 2.01, "highest_filled_level_eV": -4.35, "next_configuration_eV": 0.03, "starts_tried": 15}, {"distance_Å": 1.5, "screening": 0.000815, "electrons": "55 σ, 65 π, 32 δ, 8 φ", "spin": 2, "S²": 2.01, "highest_filled_level_eV": -4.02, "next_configuration_eV": 0.49, "starts_tried": 12}, {"distance_Å": 1.6, "screening": 0.000579, "electrons": "56 σ, 64 π, 32 δ, 8 φ", "spin": 0, "S²": 0.0, "highest_filled_level_eV": -3.94, "spin_in_other_methods": {"Hartree–Fock": 2}, "next_configuration_eV": 0.26, "starts_tried": 11}, {"distance_Å": 1.8, "screening": 0.000281, "electrons": "56 σ, 64 π, 32 δ, 8 φ", "spin": 0, "S²": 0.0, "highest_filled_level_eV": -4.5, "starts_tried": 7}, {"distance_Å": 2.0, "screening": 0.000133, "electrons": "56 σ, 64 π, 32 δ, 8 φ", "spin": 0, "S²": 0.0, "highest_filled_level_eV": -4.89, "starts_tried": 7}, {"distance_Å": 2.2, "screening": 6.02e-05, "electrons": "56 σ, 64 π, 32 δ, 8 φ", "spin": 0, "S²": 0.0, "highest_filled_level_eV": -5.2, "starts_tried": 7}, {"distance_Å": 2.4, "screening": 2.55e-05, "electrons": "56 σ, 64 π, 32 δ, 8 φ", "spin": 0, "S²": 0.0, "highest_filled_level_eV": -5.47, "starts_tried": 7}, {"distance_Å": 2.6, "screening": 9.21e-06, "electrons": "56 σ, 64 π, 32 δ, 8 φ", "spin": 0, "S²": 0.0, "highest_filled_level_eV": -5.71, "starts_tried": 5}, {"distance_Å": 2.8, "screening": 1.75e-06, "electrons": "56 σ, 64 π, 32 δ, 8 φ", "spin": 0, "S²": 0.0, "highest_filled_level_eV": -5.93, "starts_tried": 5}, {"distance_Å": 3.0, "screening": -1.51e-06, "electrons": "56 σ, 64 π, 32 δ, 8 φ", "spin": 0, "S²": 0.0, "highest_filled_level_eV": -6.12, "starts_tried": 4}]}, "convergence_with_the_basis": [{"distance_Å": 0.6, "r²SCAN_eV": {"double_zeta": 3092.8, "triple_zeta": 3047.4, "quadruple_zeta": 3037.1}, "triple_over_quadruple_in_%": 0.3}, {"distance_Å": 1.1, "r²SCAN_eV": {"double_zeta": 263.5, "triple_zeta": 257.4, "quadruple_zeta": 255.5}, "triple_over_quadruple_in_%": 0.7}, {"distance_Å": 1.6, "r²SCAN_eV": {"double_zeta": 33.95, "triple_zeta": 33.34, "quadruple_zeta": 33.19}, "triple_over_quadruple_in_%": 0.4}, {"distance_Å": 2.2, "r²SCAN_eV": {"double_zeta": 2.631, "triple_zeta": 2.52, "quadruple_zeta": 2.506}, "triple_over_quadruple_in_%": 0.5}], "against_VASP": {"about": "How close VASP's PAW files can come. These are other runs than those above: r²SCAN without spin and with Fermi smearing of 0.3 eV, for the pair and its atoms, so that both codes treat spin and occupations alike. The values are free energies. VASP had its PBE-made files, a cubic box of 11 Å and the stated cutoff. Its error is against PySCF with all electrons, and includes those of its frozen cores, its overlapping spheres, its cutoff and its box, and that of PySCF's basis. The box's reached 3.5% in tests with Cs, at 3 eV. VASP's error is given as a percentage only where the all-electron repulsion is over 3 eV. A null is a run that didn't converge or finish, as VASP's may not where its spheres overlap far.", "values": [{"distance_Å": 1.2, "all_electrons_eV": 168.7, "VASP_eV": {"Hg at 400 eV": 139.2, "Hg_sv_GW at 900 eV": 182.5}, "error_in_%": {"Hg at 400 eV": -17.5, "Hg_sv_GW at 900 eV": 8.2}}, {"distance_Å": 1.3, "all_electrons_eV": 112.0, "VASP_eV": {"Hg at 400 eV": 96.98, "Hg_sv_GW at 900 eV": 119.1}, "error_in_%": {"Hg at 400 eV": -13.4, "Hg_sv_GW at 900 eV": 6.4}}, {"distance_Å": 1.4, "all_electrons_eV": 74.9, "VASP_eV": {"Hg at 400 eV": 67.54, "Hg_sv_GW at 900 eV": 78.03}, "error_in_%": {"Hg at 400 eV": -9.8, "Hg_sv_GW at 900 eV": 4.2}}, {"distance_Å": 1.5, "all_electrons_eV": 49.88, "VASP_eV": {"Hg at 400 eV": 46.85, "Hg_sv_GW at 900 eV": 51.14}, "error_in_%": {"Hg at 400 eV": -6.1, "Hg_sv_GW at 900 eV": 2.5}}, {"distance_Å": 1.6, "all_electrons_eV": 33.06, "VASP_eV": {"Hg at 400 eV": 32.26, "Hg_sv_GW at 900 eV": 33.58}, "error_in_%": {"Hg at 400 eV": -2.4, "Hg_sv_GW at 900 eV": 1.6}}, {"distance_Å": 1.8, "all_electrons_eV": 14.33, "VASP_eV": {"Hg at 400 eV": 14.87, "Hg_sv_GW at 900 eV": 14.49}, "error_in_%": {"Hg at 400 eV": 3.8, "Hg_sv_GW at 900 eV": 1.2}}, {"distance_Å": 2.0, "all_electrons_eV": 6.09, "VASP_eV": {"Hg at 400 eV": 6.561, "Hg_sv_GW at 900 eV": 6.168}, "error_in_%": {"Hg at 400 eV": 7.7, "Hg_sv_GW at 900 eV": 1.3}}, {"distance_Å": 2.2, "all_electrons_eV": 2.511, "VASP_eV": {"Hg at 400 eV": 2.755, "Hg_sv_GW at 900 eV": 2.556}}, {"distance_Å": 2.4, "all_electrons_eV": 0.975, "VASP_eV": {"Hg at 400 eV": 1.089, "Hg_sv_GW at 900 eV": 1.006}}]}, "run_times": ["a free atom's levels in PySCF, in r²SCAN and then Hartree–Fock, to choose its frozen core (1 atoms): 8 s on 16 vCPUs (AMD EPYC).", "all-electron runs of a free atom in PySCF: a search of its configurations in r²SCAN, and then LDA, PBE0, ωB97M-V, Hartree–Fock, MP2 and CCSD(T) (1 atoms): 48 s on 16 vCPUs (Intel Xeon).", "all-electron runs of the pair at each distance in PySCF: a search of its configurations in r²SCAN, and then LDA, PBE0, ωB97M-V, Hartree–Fock, MP2 and CCSD(T) (2 atoms): 7,934 s on 32 vCPUs (AMD EPYC).", "a search of the pair's configurations, in all-electron Hartree–Fock in PySCF (2 atoms): 2,817 s on 32 vCPUs (AMD EPYC).", "all-electron r²SCAN single points without spin in PySCF, of the pair and its atoms (2 atoms): 610 s on 16 vCPUs (Intel Xeon)."]}